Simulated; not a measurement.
{"material": "amorphous SiO₂/largely crystalline HfO₂ with an oxide layer of 75% Mo and 25% P", "family": "dipole layers between amorphous silica and largely crystalline hafnia", "design": {"dopant": "Mo", "codopant": "P", "share": 25}, "added_cations_1e14_per_cm2": {"Mo": 5.44, "P": 1.81}, "method": "Learned potentials made this structure. NEP89 quenched the two films, and PET-MAD relaxed them, and then, with every mass set to 25 u, melted the middle of the stack at 5000 K, held it at 3200 K for 4.5 ps, cooled it to 1400 K in 9 ps and then to 100 K, and relaxed it. r²SCAN at 500 eV (PAW, Γ point, dipole correction) then relaxed it for up to 12 steps, towards 0.12 eV/Å. Atoms tagged 0 stayed where the potentials put them, and those tagged 2 moved as one body. The undoped stacks' and crystalline oxides' values were calculated beforehand in the DFT code, with the same PAW files. A threshold shift is the vacuum step of a blank, which is the same stack with a layer of HfO₂, less this stack's. In trials with P alone, no chain of bonds joined the silica to the hafnia in 3 of 16 cells. The shift of such a cell is that of two separate faces with the oxide between them, and not of a bonded gate stack.", "check_against_measurements": "This method missed its check: for six elements, differences between mean shifts were 0.32 V off, where 0.25 was allowed and predicting no change gives 0.44. That supports a large change's direction, and not its size. The other quantities are unchecked. No measured shift was compared for Mo. No measured shift was compared for P.", "limits": "There is no silicon channel, gate metal or fixed charge, and the layer was put at the interface by hand. The potentials have no explicit long-range electrostatics. PET-MAD's energies favour large dipoles more than r²SCAN's do, so it probably exaggerates differences between layers. The slab's free faces can set its gap. The melt's height is fixed by an assumed volume for each oxide, which the added thickness mostly repeats.", "note": "This is one small glass. Its step scatters from glass to glass by 0.6 to 1.2 V, depending on the layer, so only the mean of many is a prediction. A state's shares are as the DFT code divides it among the atoms, and another division would give other shares.", "zero_of_the_shifts": "The blank only adds HfO₂ to HfO₂, which should shift nothing, yet its vacuum step lies 0.26 ± 0.05 V from that of the stack with no layer, for an unknown cause. So the zero of these shifts is unsure by about that much, and those from the blank were mostly more negative than the measured ones. This layer's mean shift is negative from the blank and positive from the stack with no layer, so the calculation doesn't show which way it moves a threshold.", "r2SCAN": {"vacuum_step_hafnia_less_silica_eV": 0.119, "slab_gap_eV": 0.811, "highest_filled_state_shares": {"O": 0.95, "Si": 0.0, "Hf": 0.05, "Mo": 0.0, "P": 0.0}, "lowest_empty_state_shares": {"O": 0.39, "Si": 0.02, "Hf": 0.0, "Mo": 0.58, "P": 0.01}, "threshold_shift_V": -1.689, "largest_force_left_eV_per_angstrom": 0.33, "dopants": {"Mo": {"effective_coordination_number": 4.14, "oxygen_bond_angstrom": 1.8, "share_of_its_oxygens_on_Si": 0.2, "share_of_its_oxygens_on_Hf": 0.4}, "P": {"effective_coordination_number": 3.94, "oxygen_bond_angstrom": 1.532, "share_of_its_oxygens_on_Si": 0.12, "share_of_its_oxygens_on_Hf": 0.62}}, "Si_O_Si_bridges": 44, "oxygens_on_one_Si": 8, "O_O_bonds": 0}, "structure_from_the_learned_potentials": {"cell_angstrom": [10.5, 10.5, 31.0], "elements": "O Si Si O O Si Si O O Si O O O O O O Si Si O O O O O Si O O O O O Si O O Si Si Si O O O O O Si O Si O O Si O Si O O O O O O Si Si Si O Si O Si O O O O O Si Si Si O O O O O O O Hf O O Hf Hf O Hf O Hf O O Hf O O O Hf O O Hf O Hf O O Hf O O O O Hf O O O Hf Hf O O O Hf O Hf O Hf O O O Hf O Hf O Hf O O O Hf O O Hf O O Hf O Hf O O O Hf O O Mo O O Mo O O O O O O O O O O P O O Mo Mo O O O O P Mo Mo O O O O O", "tags": "0111011010010010000011001111000001011000110100110100011000110100110110001221211212112121121222211112112222122112222121112112211212111221221121221111111111111111111111111111111", "positions_angstrom": [[3.617, 1.126, 7.532], [8.278, 0.724, 12.121], [4.556, 9.179, 12.226], [4.913, 0.092, 11.474], [2.63, 7.328, 5.705], [10.431, 2.468, 13.02], [1.445, 1.442, 10.752], [6.095, 4.151, 5.942], [9.226, 3.591, 12.984], [1.507, 3.139, 6.328], [9.418, 0.23, 6.159], [1.916, 8.291, 10.146], [2.141, 4.634, 6.089], [0.182, 6.115, 6.151], [5.897, 2.547, 10.273], [10.441, 2.784, 5.996], [6.279, 2.517, 6.132], [1.749, 6.162, 6.481], [7.219, 9.412, 7.011], [8.988, 1.961, 8.082], [1.575, 0.111, 11.608], [3.16, 4.194, 14.048], [2.459, 2.173, 5.431], [8.832, 9.543, 7.112], [6.889, 1.456, 12.456], [2.994, 8.789, 12.48], [6.835, 6.356, 10.181], [0.288, 8.522, 12.273], [9.32, 8.074, 6.715], [2.61, 7.685, 8.801], [4.846, 8.746, 6.472], [6.202, 2.205, 7.731], [6.778, 5.261, 6.933], [5.514, 1.641, 11.595], [9.443, 6.507, 7.087], [0.462, 1.134, 9.537], [4.123, 1.939, 15.092], [1.699, 2.822, 7.923], [9.465, 6.393, 8.718], [7.808, 2.2, 5.681], [9.177, 8.42, 12.131], [5.912, 3.63, 14.186], [3.26, 8.761, 6.248], [8.846, 7.99, 10.615], [5.09, 1.649, 5.416], [9.194, 1.832, 6.457], [2.868, 1.774, 10.076], [1.672, 9.008, 11.587], [9.324, 9.931, 8.61], [9.066, 5.512, 11.306], [3.969, 6.852, 9.114], [2.619, 8.9, 7.726], [6.53, 4.688, 8.432], [8.193, 9.649, 12.429], [4.311, 3.1, 13.959], [3.077, 2.262, 8.559], [6.088, 8.315, 7.378], [6.265, 6.781, 6.888], [8.501, 6.507, 10.093], [9.562, 1.121, 13.015], [3.602, 1.123, 5.901], [4.44, 2.456, 12.488], [8.343, 5.433, 6.588], [1.749, 6.509, 8.089], [5.09, 7.905, 11.376], [8.715, 7.263, 13.181], [5.746, 3.326, 8.809], [9.42, 0.91, 9.22], [5.423, 7.226, 9.967], [5.972, 8.356, 9.011], [3.092, 10.142, 5.398], [4.138, 3.494, 8.659], [3.633, 10.077, 16.515], [0.312, 7.906, 23.578], [0.36, 9.658, 25.533], [6.653, 6.245, 21.951], [1.726, 9.656, 24.058], [5.76, 5.06, 16.224], [6.717, 4.403, 20.228], [6.975, 2.649, 24.077], [4.076, 5.322, 17.516], [5.564, 0.904, 23.588], [8.031, 2.837, 20.391], [5.905, 9.605, 18.036], [9.567, 4.4, 25.169], [8.864, 3.296, 18.504], [8.419, 9.654, 25.598], [0.856, 4.424, 21.352], [3.913, 6.96, 15.624], [8.086, 4.399, 23.79], [0.131, 5.496, 14.042], [6.975, 6.15, 24.076], [3.162, 9.654, 25.593], [8.421, 6.153, 25.598], [1.726, 2.655, 24.056], [6.845, 9.789, 22.004], [5.605, 8.078, 21.499], [6.661, 7.812, 16.042], [4.073, 1.772, 18.213], [6.978, 9.651, 24.072], [1.601, 9.543, 22.005], [9.135, 7.264, 21.458], [5.605, 2.649, 25.549], [5.56, 4.399, 23.59], [1.725, 6.156, 24.058], [2.841, 7.906, 23.774], [3.09, 4.274, 21.231], [8.09, 7.901, 23.785], [9.565, 7.902, 25.168], [4.977, 4.914, 21.235], [4.328, 6.716, 20.922], [5.561, 7.895, 23.59], [8.42, 2.649, 25.602], [9.567, 0.903, 25.167], [5.606, 6.148, 25.549], [8.944, 4.683, 17.16], [0.31, 4.405, 23.577], [0.424, 7.937, 21.337], [10.423, 9.511, 20.118], [8.542, 1.039, 10.555], [0.362, 2.655, 25.534], [1.518, 4.198, 15.295], [9.704, 1.74, 20.297], [4.308, 4.403, 25.17], [5.605, 9.652, 25.539], [3.062, 2.772, 19.881], [5.179, 6.988, 18.083], [2.844, 0.904, 23.772], [1.247, 3.757, 19.411], [4.308, 7.902, 25.17], [4.654, 9.853, 20.915], [8.493, 8.548, 17.868], [8.078, 6.034, 20.406], [2.84, 4.408, 23.774], [0.361, 6.153, 25.535], [0.667, 0.624, 21.16], [0.314, 0.909, 23.576], [4.31, 0.902, 25.169], [6.882, 7.836, 19.903], [2.898, 3.967, 16.661], [8.092, 0.902, 23.782], [0.227, 2.291, 18.377], [3.163, 2.655, 25.585], [3.163, 6.156, 25.59], [9.987, 9.401, 17.493], [5.788, 6.427, 13.684], [1.709, 1.215, 19.544], [6.572, 8.077, 18.056], [2.437, 6.333, 18.062], [7.859, 5.24, 14.742], [0.842, 2.612, 11.683], [1.443, 6.224, 21.956], [0.106, 3.579, 16.692], [1.619, 1.429, 16.885], [4.373, 4.274, 19.134], [0.128, 6.096, 17.068], [6.662, 1.158, 19.872], [6.957, 2.334, 22.008], [6.699, 4.282, 15.329], [5.165, 9.115, 13.742], [8.075, 6.0, 18.34], [5.752, 0.765, 21.327], [3.364, 1.235, 16.684], [9.304, 4.434, 20.96], [9.702, 0.616, 17.787], [10.054, 9.335, 15.815], [1.035, 8.321, 17.86], [0.995, 6.78, 18.149], [5.33, 7.581, 14.826], [9.094, 5.43, 13.222], [4.375, 1.952, 21.225], [1.424, 2.538, 21.886], [0.858, 2.65, 14.292], [7.579, 3.378, 16.164], [0.43, 6.594, 19.556]]}, "structure_after_r2SCAN": {"cell_angstrom": [10.5, 10.5, 31.0], "elements": "O Si Si O O Si Si O O Si O O O O O O Si Si O O O O O Si O O O O O Si O O Si Si Si O O O O O Si O Si O O Si O Si O O O O O O Si Si Si O Si O Si O O O O O Si Si Si O O O O O O O Hf O O Hf Hf O Hf O Hf O O Hf O O O Hf O O Hf O Hf O O Hf O O O O Hf O O O Hf Hf O O O Hf O Hf O Hf O O O Hf O Hf O Hf O O O Hf O O Hf O O Hf O Hf O O O Hf O O Mo O O Mo O O O O O O O O O O P O O Mo Mo O O O O P Mo Mo O O O O O", "tags": "0111011010010010000011001111000001011000110100110100011000110100110110001221211212112121121222211112112222122112222121112112211212111221221121221111111111111111111111111111111", "positions_angstrom": [[3.617, 1.126, 7.532], [8.401, 0.825, 12.166], [4.599, 9.21, 12.237], [4.971, 0.12, 11.482], [2.63, 7.328, 5.705], [10.563, 2.602, 13.012], [1.46, 1.436, 10.717], [6.095, 4.151, 5.942], [9.344, 3.717, 12.886], [1.507, 3.139, 6.328], [9.418, 0.23, 6.159], [1.94, 8.303, 10.141], [2.141, 4.634, 6.089], [0.182, 6.115, 6.151], [5.942, 2.55, 10.256], [10.441, 2.784, 5.996], [6.279, 2.517, 6.132], [1.749, 6.162, 6.481], [7.219, 9.412, 7.011], [8.988, 1.961, 8.082], [1.523, 0.115, 11.593], [3.38, 4.31, 14.077], [2.459, 2.173, 5.431], [8.832, 9.543, 7.112], [6.969, 1.497, 12.446], [3.027, 8.851, 12.469], [6.839, 6.364, 10.179], [0.326, 8.474, 12.227], [9.32, 8.074, 6.715], [2.61, 7.685, 8.801], [4.846, 8.746, 6.472], [6.202, 2.205, 7.731], [6.778, 5.261, 6.933], [5.585, 1.661, 11.596], [9.443, 6.507, 7.087], [0.524, 1.114, 9.465], [4.297, 1.974, 15.033], [1.699, 2.822, 7.923], [9.465, 6.393, 8.718], [7.808, 2.2, 5.681], [9.212, 8.466, 12.095], [6.096, 3.628, 14.138], [3.26, 8.761, 6.248], [8.799, 8.056, 10.593], [5.09, 1.649, 5.416], [9.194, 1.832, 6.457], [2.9, 1.743, 10.065], [1.702, 9.021, 11.579], [9.324, 9.931, 8.61], [9.132, 5.591, 11.273], [3.969, 6.852, 9.114], [2.619, 8.9, 7.726], [6.53, 4.688, 8.432], [8.341, 9.748, 12.46], [4.469, 3.168, 13.94], [3.077, 2.262, 8.559], [6.088, 8.315, 7.378], [6.265, 6.781, 6.888], [8.502, 6.55, 10.09], [9.642, 1.279, 13.097], [3.602, 1.123, 5.901], [4.531, 2.522, 12.461], [8.343, 5.433, 6.588], [1.749, 6.509, 8.089], [5.1, 7.932, 11.367], [8.724, 7.316, 13.135], [5.746, 3.326, 8.809], [9.466, 0.915, 9.214], [5.422, 7.232, 9.972], [5.972, 8.356, 9.011], [3.092, 10.142, 5.398], [4.138, 3.494, 8.659], [4.054, 10.005, 16.377], [0.782, 7.822, 23.482], [0.83, 9.573, 25.437], [7.156, 6.172, 21.854], [2.196, 9.572, 23.962], [6.0, 4.99, 16.216], [7.183, 4.36, 20.143], [7.445, 2.565, 23.98], [4.422, 5.283, 17.596], [6.034, 0.82, 23.492], [8.442, 2.773, 20.34], [6.316, 9.568, 18.002], [10.037, 4.316, 25.072], [9.217, 3.172, 18.436], [8.889, 9.569, 25.502], [1.288, 4.327, 21.279], [4.066, 6.941, 15.721], [8.556, 4.315, 23.694], [0.23, 5.65, 13.948], [7.445, 6.066, 23.98], [3.632, 9.57, 25.496], [8.891, 6.069, 25.502], [2.196, 2.571, 23.959], [7.337, 9.708, 21.897], [6.083, 7.991, 21.41], [6.841, 7.81, 15.921], [4.415, 1.707, 18.1], [7.448, 9.567, 23.976], [1.963, 9.455, 21.881], [9.538, 7.318, 21.337], [6.075, 2.565, 25.452], [6.029, 4.314, 23.494], [2.195, 6.072, 23.962], [3.311, 7.822, 23.678], [3.531, 4.215, 21.153], [8.559, 7.817, 23.688], [10.035, 7.818, 25.072], [5.454, 4.819, 21.189], [4.81, 6.617, 20.864], [6.031, 7.811, 23.493], [8.89, 2.565, 25.505], [10.037, 0.818, 25.071], [6.076, 6.063, 25.453], [9.265, 4.511, 17.089], [0.779, 4.32, 23.48], [0.852, 7.841, 21.211], [10.921, 9.418, 19.819], [8.681, 1.103, 10.594], [0.832, 2.571, 25.438], [1.783, 4.386, 15.397], [10.134, 1.698, 20.328], [4.778, 4.319, 25.074], [6.074, 9.567, 25.443], [3.494, 2.684, 19.852], [5.572, 6.947, 18.041], [3.313, 0.819, 23.676], [1.647, 3.657, 19.353], [4.778, 7.818, 25.074], [5.115, 9.75, 20.856], [8.881, 8.443, 17.677], [8.578, 5.988, 20.281], [3.309, 4.324, 23.678], [0.831, 6.069, 25.438], [1.105, 0.594, 21.099], [0.784, 0.825, 23.48], [4.779, 0.818, 25.072], [7.332, 7.76, 19.782], [3.173, 4.01, 16.688], [8.562, 0.818, 23.685], [0.636, 2.202, 18.32], [3.632, 2.57, 25.489], [3.632, 6.072, 25.493], [10.398, 9.394, 17.719], [5.796, 6.447, 13.67], [2.127, 1.134, 19.472], [6.973, 8.04, 17.957], [2.81, 6.207, 18.323], [7.962, 5.285, 14.63], [0.886, 2.64, 11.611], [1.85, 6.156, 21.804], [0.433, 3.437, 16.639], [1.934, 1.287, 16.85], [4.841, 4.149, 19.102], [0.733, 5.886, 16.877], [7.12, 1.088, 19.805], [7.385, 2.272, 21.935], [6.9, 4.265, 15.269], [5.216, 9.141, 13.737], [8.484, 5.902, 18.196], [6.213, 0.663, 21.258], [3.679, 1.139, 16.603], [9.745, 4.382, 20.885], [9.933, 0.59, 17.938], [10.762, 9.496, 16.068], [1.456, 8.146, 17.775], [1.381, 6.656, 18.087], [5.412, 7.606, 14.836], [9.191, 5.518, 13.192], [4.822, 1.846, 21.136], [1.933, 2.426, 21.778], [1.023, 2.947, 14.208], [7.863, 3.358, 16.011], [0.581, 6.455, 19.382]]}, "run_times": ["melt and quench of 2 cells with the learned potential PET-MAD, 64 runs (175 atoms): 2,249 to 5,786 s each on 4 vCPUs (AMD EPYC, Intel Xeon).", "r²SCAN relaxation, 127 runs (175 atoms): 171 to 1,363 s each on 16 vCPUs (AMD EPYC, Intel Xeon).", "HSE06 single point, 3 runs (175 atoms): 626 to 751 s each on 16 vCPUs (AMD EPYC).", "r²SCAN relaxation (175 atoms): 1,046 s on 16 vCPUs (Intel Xeon)."]}